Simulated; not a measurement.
{"formula": "CeCuAl3", "space_group": "I4mm", "property": "magnetic moments under pressure", "method": {"name": "r²SCAN, from cells of slightly less and more volume with the shape and atoms relaxed, at 0 K", "program": "dft", "known_error": "In our tests of r²SCAN on three strongly magnetic metals, the net moment's fall with pressure was within 12% of the measured one in two of them, but three times too small in YFe₂, and in 29 crystals whose d ln m/d ln V was 1 or more, another meta-GGA found no magnetic order in half, and typically differed by a factor of two in the rest."}, "notes": ["The remaining notes are on the crystal's structure and ground state.", "r²SCAN leaves the 4f electron of trivalent Ce at the Fermi level, which can make an insulator a metal. A partly filled 4f shell has several states in r²SCAN, and a calculation can end in one that is up to 0.1 eV per atom above the lowest.", "r²SCAN can give a metal moments that are too large, or that the real one lacks, and can choose the wrong order."], "caution": "Some of these results are doubtful; see the notes after them.", "structure": {"cell": {"a": 4.228, "c": 10.621}, "sites": [["Ce", "2a", 0, 0, 0], ["Cu", "2a", 0, 0, 0.3655], ["Al", "2a", 0, 0, 0.5907], ["Al", "4b", 0, 0.5, 0.2491]], "relaxed_in": "r²SCAN", "starting_structure": "a calculated one from the Materials Project"}, "values": {"log_moment_slope_with_log_volume": null, "hydrostatic_bulk_modulus_GPa": null}, "ground_state": {"method": "r²SCAN", "program": "dft", "energy_above_hull_meV_per_atom": 0, "magnetic_order": "antiferromagnetic", "kind_of_order_is_decided_in_this_method": false}, "notes_on_the_results": {"notes": ["Under pressure the cell's shape doesn't follow smoothly, so the numbers that follow may be far off, and don't count as results. With 2% less and more volume (steps of 0.02 in ln V), and the shape and atoms relaxed, in the same magnetic order, the pressure changes by +3.50 and −3.07 GPa, which is a bulk modulus of 164 GPa. Each 1% of volume changes a by −0.07% and c by 1.14%. The integral of the spin density's size, which is 0.21 μB per atom, changes by −2.37% when squeezed and by +2.12% when stretched, so d ln m/d ln V is 1.12.", "Its elastic constants didn't settle whether the structure is mechanically stable, and these results are for it with its symmetry kept.", "The remaining notes are on the crystal's structure and ground state.", "The magnetic order is undecided, since the lowest states are too close to rank with confidence."]}, "run_times": {"this_property": ["r²SCAN relaxation in a fixed cell, 4 runs (10 atoms, 480 k-points, spin-polarised): from 2.5 min (3 steps) to 3.6 min (5 steps) on 16 vCPUs (AMD EPYC), summing to 12 min.", "r²SCAN relaxation in a fixed cell, 5 runs (10 atoms, 480 k-points, spin-polarised): from 3.4 min (3 steps) to 9.6 min (4 steps) on 32 vCPUs (AMD EPYC), summing to 31 min.", "r²SCAN relaxation in a fixed cell, with its SCF unconverged, 5 runs (10 atoms, 480 k-points, spin-polarised): 2.4 to 3.0 min each on 16 vCPUs (AMD EPYC), summing to 14 min.", "Together these used 24 vCPU-hours."]}}